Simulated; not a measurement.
{"formula": "SrMn4F12", "space_group": "Im-3m", "property": "plasma frequency and Fermi velocity", "method": {"name": "r²SCAN+U (U = 1.7 eV on Mn)", "program": "The DFT code and BoltzTraP2 26.3.1", "known_error": "In our tests on 28 metals, its plasma frequencies missed the measured ones by 13% in the median and were mostly too high, most of all in the magnets Fe and FeSn, at 1.7 and 2.6 times the measured."}, "notes": ["BoltzTraP2 interpolated the bands from 511 irreducible k-points. The sums over the Fermi surface are at 300 K, without spin–orbit coupling. The plasma frequency is Drude's, unscreened. All electrons are taken to have one mean free path λ, which isn't calculated. Correlations that make electrons heavier are left out.", "These figures depend on the U, and this method can leave a real Mott insulator metallic.", "These are the figures of the magnetic order that is given, and can change much with that order.", "The remaining notes are on the crystal's structure and ground state.", "r²SCAN+U can choose the wrong magnetic order, or give one to a crystal that really has none."], "caution": "The crystal's structure or ground state is in some doubt; see the notes after the results.", "structure": {"cell": {"a": 8.002}, "sites": [["Sr", "2a", 0, 0, 0], ["Mn", "8c", 0.25, 0.25, 0.25], ["F", "24h", 0, 0.2365, 0.2365]], "relaxed_in": "r²SCAN+U (U = 1.7 eV on Mn)", "starting_structure": "a guess, made by putting other elements into another crystal's structure, and relaxing or resizing it with learned potentials"}, "values": {"plasma_frequency_eV": 2.39, "rms_fermi_velocity_1e5_m_per_s": 4.5, "resistivity_times_mean_free_path_1e-16_ohm_m2": 39.6, "spin_polarisation_of_current_percent": 100}, "ground_state": {"method": "r²SCAN+U", "program": "dft", "energy_above_hull_meV_per_atom": 20, "magnetic_order": "ferromagnetic", "kind_of_order_is_decided_in_this_method": false}, "notes_on_the_results": {"notes": ["The mean plasma frequency is 2.39 eV for the majority spin and 0.00 eV for the minority spin, which add in squares. In these sums the two spins have 0.16 and 0.00 states per eV and atom. With one relaxation time, the current's spin polarisation is 100%, in favour of the majority spin.", "The remaining notes are on the crystal's structure and ground state.", "The Mn ions lie on a symmetry axis and, by a rough count from the net moment, may have their d level partly filled, and no run started from a Jahn–Teller distortion that alternates from ion to ion. So r²SCAN+U could have missed a gap that needs such a distortion, or an order of the orbitals or charges.", "The ground state's Fermi level lies about 0.7 eV below a gap of about 3.0 eV, with 2 holes between them for every 17 atoms.", "The crystal comes out as a metal with its U, which suits insulators: a U favours moments, and an order of charges or orbitals that would open a gap can be missed."]}, "run_times": {"this_property": ["r²SCAN+U single point with band energies, 10 runs (17 atoms, 10×10×10 k-mesh, spin-polarised): from 21 s (bands at 20 k-points) to 1.7 min (bands at 320 k-points) on 16 vCPUs, summing to 8.5 min.", "BoltzTraP2, band interpolation and Boltzmann transport, 5 runs (17 atoms, 4 bands): from 3 s (20 irreducible k-points) to 8 s (511 irreducible k-points) on 4 vCPUs (AMD EPYC), summing to 22 s.", "Together these used 2.3 vCPU-hours."]}}